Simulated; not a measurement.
{"formula": "WAlGe", "space_group": "P3_212", "property": "orbital make-up of the electronic states", "method": {"name": "r²SCAN, with Löwdin's projections of the states", "program": "our DFT code", "known_error": "In our tests on 61 crystals, our DFT code and VASP agreed within 0.05 eV on a centre and 1 point on a share nine times in ten, but another choice of orbitals often changes a share by 10 to 60% of itself, and typically moves a centre by 0.1 eV, or by 0.3 for an early metal's d and 0.7 for a metal's p."}, "notes": ["Our DFT code projects the states on free atoms' orbitals, made orthogonal by Löwdin's method, and our own script averages over energy, so counts and shares are approximate.", "A shell's centre is the mean energy of the middle 80% of its filled states, over all its element's atoms, and its marks are the means around their 10% and 90% points. Its count includes its share of the bonds, so a formally empty shell has one too.", "Energies are from the Fermi level, and states are counted down to −17 eV. A shell may have gaps between its marks, so its centre is a mean and needn't be a level. Weight in a distant band can pull a mark far out, and the centre too.", "Densities of states are of both spins, and are converged to about 5%, except beside narrow peaks and in dips. Those at the Fermi level are averaged over about 0.1 eV, so beside a steep edge they take in its tail.", "The rest of the states lies in shells that aren't named, such as most elements' outer s, or in no orbital, as between the atoms. Most metals' empty p shells aren't projected on, so their neighbours' counts and shares take in part of that weight.", "These states are calculated without spin–orbit coupling, which would split W 5d."], "values": {"filled_shells": {"W 5d": {"electrons_per_atom": 5.3, "centre_eV": -2.63, "lower_mark_eV": -6.2, "upper_mark_eV": -0.8}, "Al 3p": {"electrons_per_atom": 2.1, "centre_eV": -4.64, "lower_mark_eV": -10.8, "upper_mark_eV": -1.5}, "Ge 4s": {"electrons_per_atom": 1.2, "centre_eV": -9.28, "lower_mark_eV": -12.0, "upper_mark_eV": -3.6}, "Ge 4p": {"electrons_per_atom": 2.8, "centre_eV": -4.3, "lower_mark_eV": -8.1, "upper_mark_eV": -1.6}}, "states_at_the_fermi_level_per_eV_per_atom": 0.58, "mean_states_per_eV_per_atom_in_ranges_from_the_fermi_level": {"−1.5 to 0 eV": 0.38, "−0.3 to 0 eV": 0.35, "0 to 0.3 eV": 0.52, "0 to 1.5 eV": 0.22}, "shares_at_the_fermi_level_percent": {"W 5d": 78, "Al 3p": 9, "Ge 4p": 7, "Ge 4s": 1, "the rest": 5}, "states_at_the_fermi_level_per_eV_per_atom_of_its_element": {"W 5d": 1.36, "Al 3p": 0.17, "Ge 4s": 0.026, "Ge 4p": 0.12}}, "structure": {"cell": {"a": 4.817, "c": 6.675}, "sites": [["W", "3a", 0.163, 0.837, "2/3"], ["Al", "3a", 0.5006, 0.4994, "2/3"], ["Ge", "3a", 0.827, 0.173, "2/3"]], "relaxed_in": "r²SCAN", "starting_structure": "a calculated one, made by putting other elements into a structure from the Materials Project or the Crystallography Open Database and relaxing it with the learned potential PET-OMat"}, "ground_state": {"method": "r²SCAN", "program": "our DFT code", "energy_above_hull_meV_per_atom": 20, "magnetic_order": "none"}, "notes_on_the_results": {"notes": ["Within 1.5 eV of the Fermi level the density of states, per eV and atom and averaged over about 0.1 eV, is highest (0.71) at the lower end of that range. Unaveraged, it is under 0.002, as in a gap or a very light band, from about +1.17 to +1.47 eV."]}, "run_times": {"this_property": ["Our DFT code, r²SCAN single point with density of states (9 atoms, 486 k-points, 2,560-point k-mesh for the density of states): 35 s on 16 vCPUs (Intel Xeon)."]}}